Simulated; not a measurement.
{"formula": "BaSrOTe", "space_group": "Cmcm", "property": "band gap", "method": {"name": "HSE06, without phonons or spin–orbit coupling, but for the values that name the coupling", "program": "dft", "known_error": "In our tests on 150 semiconductors to which it gave 1 to 4 eV, HSE06 missed the measured gap by 0.3 eV on average, and was up to about 1 eV too narrow in ionic ones."}, "notes": ["The change that spin–orbit coupling makes to the gap is from HSE06 made self-consistent with it.", "In our tests on 16 gaps under 4 eV, HSE06 with the coupling was 0.2 eV narrower than measured on average, and it can be 1 eV narrower in an ionic crystal."], "structure": {"cell": {"a": 4.48, "b": 14.943, "c": 7.255}, "sites": [["Ba", "4c", 0, 0.3134, 0.25], ["Sr", "4a", 0, 0, 0], ["O", "4c", 0, 0.8941, 0.25], ["Te", "4c", 0, 0.6205, 0.25]], "relaxed_in": "r²SCAN+rVV10", "starting_structure": "a calculated one from the Open Quantum Materials Database"}, "values": {"band_gap_eV": 2.95, "gap_type": "direct", "valence_top_at": "Γ", "conduction_bottom_at": "Γ", "least_direct_gap_eV": 2.95, "band_gap_with_spin_orbit_eV": 2.84, "least_direct_gap_with_spin_orbit_eV": 2.84}, "ground_state": {"method": "r²SCAN+rVV10", "program": "dft", "energy_above_hull_meV_per_atom": 96, "band_gap_eV": 2.55, "band_gap_with_spin_orbit_eV": 2.45, "magnetic_order": "none"}, "notes_on_the_results": {"notes": ["The remaining notes are on the crystal's structure and ground state.", "The crystal's relaxation began in space group Pnma with 16 atoms in the primitive cell, and ended within 0.03 Å of the higher symmetry of space group Cmcm."]}, "run_times": {"this_property": ["HSE06 single point, 2 runs (8 atoms): 9 s (48 k-points) and 10 s (36 k-points) on 16 vCPUs.", "HSE06+SOC single point (8 atoms, 36 k-points): 39 s on 16 vCPUs (AMD EPYC).", "Together these used 15 vCPU-minutes."]}}